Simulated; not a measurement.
{"series": "About 7.5 foreign atoms per nm² between two crystals of MoSi2(110)", "what_changes": "their element", "about": "These values are gathered from the members' own records, and the series may have further members that aren't given here. A pair of members is compared in the methods that have both. The methods disagree on it if two put it in opposite orders, each by more than any stated margin, and it's otherwise too close to tell if one is within that margin. Signs are counted likewise. A percentage is null where the mean size is within the margin. Agreement between methods doesn't show that they're right.", "quantities": [{"quantity": "the specific resistance at 300 K, in fΩ m²", "methods_and_checks": ["Landauer transmission at zero bias between perfect leads, by plane-wave DFT, with every method on one structure. The value is 1/G − (1/G₁ + 1/G₂)/2, where G₁ and G₂ are the ballistic conductances of the two leads alone. A join with foreign atoms is in the lowest form that was found with the conductors' faces free to rearrange, and not as a process would leave it. Leads of one conductor are aligned or twinned, so their clean join has no ordinary grain boundary and little or no resistance, whereas two conductors' has its own. Its values can differ twofold between nearly tied forms, or between repeats. This method missed its lab check. On sharp joins of 27 pairs of elemental metals, the main method differed from the resistances measured in cold, mostly sputtered multilayers by a factor of 1.8 on average, with 16 too high, and several off by over threefold. A magnet counted by a quarter of the sum of its two spins' resistances. Without the 4 pairs that mix most in those samples the mean factor was 1.6. Where two pairs' measurements differ by over 75%, it ordered them rightly 83% of the time. Through a layer of h-BN it was many orders of magnitude under the one measurement, whose transferred sheet may not have been in clean contact. We found no usable measurement for a conducting liner, a residue or a compound's join."], "members": [{"member": "B", "note": "It has 7.1 per nm². From the bottom up, the repeat's layers of atoms around the B are 8 Si + 4 Mo / 8 Si + 4 Mo / 6 Si + 5 B + 3 Mo (over 0.9 Å) / 8 Si + 4 Mo / 8 Si + 4 Mo, with 2.3, 2.3, 2.3 and 2.3 Å between their mean heights. Those foreign atoms have 7 bonds to each other. The plane there that the fewest bonds between the leads' atoms cross has 74% as many as in the lower crystal, counting a bond as fading from 2.68 to 3.0 Å. In r²SCAN, PBEsol and LAK: a crystal has few channels. Other forms, in r²SCAN: 3.16 (0.09 J/m² higher) and 8.99 (0.14 J/m² higher).", "r²SCAN": 3.78, "PBEsol": 3.04, "LAK": 5.24}, {"member": "C", "note": "It has 7.1 per nm². From the bottom up, the repeat's layers of atoms around the C are 8 Si + 4 Mo / 8 Si + 4 Mo / 2 C / 6 Si + 3 C + 3 Mo (over 0.8 Å) / 8 Si + 4 Mo / 8 Si + 4 Mo, with 2.3, 1.5, 0.8, 2.2 and 2.3 Å between their mean heights. Those foreign atoms have 4 bonds to each other. The plane there that the fewest bonds between the leads' atoms cross has 74% as many as in the lower crystal, counting a bond as fading from 2.68 to 3.0 Å. In r²SCAN, PBEsol and LAK: a crystal has few channels. Other forms, in r²SCAN: 7.17 (0.02 J/m² higher) and 11 (0.10 J/m² higher).", "r²SCAN": 7.93, "PBEsol": 7.37, "LAK": 9.13}, {"member": "Cl", "note": "It has 7.1 per nm². From the bottom up, the repeat's layers of atoms around the Cl are 8 Si + 4 Mo / 5 Cl / 8 Si + 4 Mo, with 2.5 and 2.5 Å between their mean heights. One plane there is crossed by no bond of under 3.0 Å between the leads' atoms. In r²SCAN, PBEsol and LAK: a crystal has few channels. Other forms, in r²SCAN: 30.5 (0.03 J/m² higher) and 35.7 (0.03 J/m² higher).", "r²SCAN": 24.0, "PBEsol": 17.2, "LAK": 32.5}, {"member": "F", "note": "It has 7.1 per nm². From the bottom up, the repeat's layers of atoms around the F are 8 Si + 4 Mo / 6 Si + 3 F + 3 Mo / 6 Si + 3 Mo + 2 F / 8 Si + 4 Mo, with 2.3, 2.2 and 2.2 Å between their mean heights. The plane there that the fewest bonds between the leads' atoms cross has 67% as many as in the lower crystal, counting a bond as fading from 2.68 to 3.0 Å. In r²SCAN, PBEsol and LAK: a crystal has few channels. Other forms, in r²SCAN: 17.2 (0.05 J/m² higher) and 14.9 (0.09 J/m² higher).", "r²SCAN": 13.3, "PBEsol": 13.0, "LAK": 13.8}, {"member": "H", "note": "It has 7.1 per nm². From the bottom up, the repeat's layers of atoms around the H are 8 Si + 4 Mo / 8 Si + 4 Mo / 6 Si + 3 H + 3 Mo (over 1.1 Å) / 2 H / 8 Si + 4 Mo / 8 Si + 4 Mo, with 2.3, 2.1, 1.1, 1.3 and 2.3 Å between their mean heights. The plane there that the fewest bonds between the leads' atoms cross has 75% as many as in the lower crystal, counting a bond as fading from 2.68 to 3.0 Å. In r²SCAN, PBEsol and LAK: a crystal has few channels. Other forms, in r²SCAN: 14.2 (0.02 J/m² higher) and 13.3 (0.04 J/m² higher).", "r²SCAN": 13.7, "PBEsol": 12.9, "LAK": 14.8}, {"member": "N", "note": "It has 7.1 per nm². From the bottom up, the repeat's layers of atoms around the N are 8 Si + 4 Mo / 7 Si + 4 Mo / 7 Si + 3 Mo + 3 N (over 1.6 Å) / 2 N / 8 Si + 4 Mo / 8 Si + 4 Mo, with 2.2, 2.1, 1.2, 1.3 and 2.3 Å between their mean heights. The plane there that the fewest bonds between the leads' atoms cross has 65% as many as in the lower crystal, counting a bond as fading from 2.68 to 3.0 Å. In r²SCAN, PBEsol and LAK: a crystal has few channels. Other forms, in r²SCAN: 15.7 (0.07 J/m² higher) and 18.3 (0.13 J/m² higher, and with moments of up to 0.3 μB).", "r²SCAN": 16.8, "PBEsol": 14.6, "LAK": 20.0}, {"member": "O", "note": "It has 7.1 per nm². From the bottom up, the repeat's layers of atoms around the O are 8 Si + 4 Mo / 8 Si + 4 Mo / 1 O / 7 Si + 4 O + 3 Mo (over 1.6 Å) / 7 Si + 4 Mo / 8 Si + 4 Mo, with 2.3, 1.2, 1.3, 2.2 and 2.2 Å between their mean heights. The plane there that the fewest bonds between the leads' atoms cross has 56% as many as in the lower crystal, counting a bond as fading from 2.68 to 3.0 Å. In r²SCAN, PBEsol and LAK: a crystal has few channels. Other forms, in r²SCAN: 20.2 (0.02 J/m² higher).", "r²SCAN": 16.6, "PBEsol": 14.4, "LAK": 20.0}, {"member": "S", "note": "It has 7.1 per nm². From the bottom up, the repeat's layers of atoms around the S are 8 Si + 4 Mo / 8 Si + 4 Mo / 5 S (over 0.8 Å) / 8 Si + 4 Mo / 8 Si + 4 Mo, with 2.2, 2.2, 2.0 and 2.2 Å between their mean heights. One plane there is crossed by no bond of under 3.0 Å between the leads' atoms. In r²SCAN, PBEsol and LAK: a crystal has few channels. Other forms, in r²SCAN: 19.8 (0.06 J/m² higher).", "r²SCAN": 9.61, "PBEsol": 9.13, "LAK": 10.9}], "agreement": {"margin": 0.02, "all methods": {"on_each_member's_sign": {"agree": 8, "disagree": 0}, "on_each_pair's_order": {"agree": 26, "disagree": 1, "too_close_to_tell": 1}}, "PBEsol against r²SCAN": {"on_each_member's_sign": {"agree": 8, "disagree": 0}, "on_each_pair's_order": {"agree": 27, "disagree": 1}, "mean_difference": -1.76, "mean_absolute_difference_as_percent_of_the_mean_size": 13.3, "mean_absolute_difference_in_changes_between_members_as_percent_of_their_mean_size": 28.5}, "LAK against r²SCAN": {"on_each_member's_sign": {"agree": 8, "disagree": 0}, "on_each_pair's_order": {"agree": 27, "disagree": 0, "too_close_to_tell": 1}, "mean_difference": 2.58, "mean_absolute_difference_as_percent_of_the_mean_size": 19.5, "mean_absolute_difference_in_changes_between_members_as_percent_of_their_mean_size": 35.5}}}, {"quantity": "the least work of separation that was found, with the foreign atoms free to take either face, in J/m²", "methods_and_checks": ["Plane-wave DFT, at 0 K, with the other methods as single points. A join with foreign atoms is in the lowest form that was found with the conductors' faces free to rearrange, and not as a process would leave it. Leads of one conductor are aligned or twinned, so their clean join has no ordinary grain boundary and little or no resistance, whereas two conductors' has its own. Its values can differ twofold between nearly tied forms, or between repeats. The work of separation is the least that was found for a cut at the join, with the foreign atoms free to take any place on either face, so a fast crack may need more. The leads' atoms only relax after each such move, though that can rebuild a face. None comes from or goes to the bulk on parting, so the faces keep any vacancies of the join. Works of adhesion missed our lab check, on 12 similar pairs, nearly all with Cu. Clean cells at 0 K differed from the measurements, most of which were made hot, by 99% of their size on average (10 too high)."], "members": [{"member": "B", "note": "It has 7.1 per nm². From the bottom up, the repeat's layers of atoms around the B are 8 Si + 4 Mo / 8 Si + 4 Mo / 6 Si + 5 B + 3 Mo (over 0.9 Å) / 8 Si + 4 Mo / 8 Si + 4 Mo, with 2.3, 2.3, 2.3 and 2.3 Å between their mean heights. Those foreign atoms have 7 bonds to each other. The plane there that the fewest bonds between the leads' atoms cross has 74% as many as in the lower crystal, counting a bond as fading from 2.68 to 3.0 Å.", "r²SCAN": 3.41, "PBEsol": 3.79, "RPBE": 2.97}, {"member": "C", "note": "It has 7.1 per nm². From the bottom up, the repeat's layers of atoms around the C are 8 Si + 4 Mo / 8 Si + 4 Mo / 2 C / 6 Si + 3 C + 3 Mo (over 0.8 Å) / 8 Si + 4 Mo / 8 Si + 4 Mo, with 2.3, 1.5, 0.8, 2.2 and 2.3 Å between their mean heights. Those foreign atoms have 4 bonds to each other. The plane there that the fewest bonds between the leads' atoms cross has 74% as many as in the lower crystal, counting a bond as fading from 2.68 to 3.0 Å.", "r²SCAN": 3.1, "PBEsol": 3.52, "RPBE": 2.64}, {"member": "Cl", "note": "It has 7.1 per nm². From the bottom up, the repeat's layers of atoms around the Cl are 8 Si + 4 Mo / 5 Cl / 8 Si + 4 Mo, with 2.5 and 2.5 Å between their mean heights. One plane there is crossed by no bond of under 3.0 Å between the leads' atoms. A small or negative work, as in RPBE, is unsure, since these methods have no long-range dispersion and only r²SCAN relaxed the gap.", "r²SCAN": 0.55, "PBEsol": 0.62, "RPBE": 0.14}, {"member": "F", "note": "It has 7.1 per nm². From the bottom up, the repeat's layers of atoms around the F are 8 Si + 4 Mo / 6 Si + 3 F + 3 Mo / 6 Si + 3 Mo + 2 F / 8 Si + 4 Mo, with 2.3, 2.2 and 2.2 Å between their mean heights. The plane there that the fewest bonds between the leads' atoms cross has 67% as many as in the lower crystal, counting a bond as fading from 2.68 to 3.0 Å. On parting, 1 Si of the leads moved by over 1 Å (up to 2.8), and the work includes whatever that rebuilding gains.", "r²SCAN": 2.18, "PBEsol": 2.38, "RPBE": 1.52}, {"member": "H", "note": "It has 7.1 per nm². From the bottom up, the repeat's layers of atoms around the H are 8 Si + 4 Mo / 8 Si + 4 Mo / 6 Si + 3 H + 3 Mo (over 1.1 Å) / 2 H / 8 Si + 4 Mo / 8 Si + 4 Mo, with 2.3, 2.1, 1.1, 1.3 and 2.3 Å between their mean heights. The plane there that the fewest bonds between the leads' atoms cross has 75% as many as in the lower crystal, counting a bond as fading from 2.68 to 3.0 Å.", "r²SCAN": 3.32, "PBEsol": 3.72, "RPBE": 2.86}, {"member": "N", "note": "It has 7.1 per nm². From the bottom up, the repeat's layers of atoms around the N are 8 Si + 4 Mo / 7 Si + 4 Mo / 7 Si + 3 Mo + 3 N (over 1.6 Å) / 2 N / 8 Si + 4 Mo / 8 Si + 4 Mo, with 2.2, 2.1, 1.2, 1.3 and 2.3 Å between their mean heights. The plane there that the fewest bonds between the leads' atoms cross has 65% as many as in the lower crystal, counting a bond as fading from 2.68 to 3.0 Å.", "r²SCAN": 2.74, "PBEsol": 3.02, "RPBE": 2.21}, {"member": "O", "note": "It has 7.1 per nm². From the bottom up, the repeat's layers of atoms around the O are 8 Si + 4 Mo / 8 Si + 4 Mo / 1 O / 7 Si + 4 O + 3 Mo (over 1.6 Å) / 7 Si + 4 Mo / 8 Si + 4 Mo, with 2.3, 1.2, 1.3, 2.2 and 2.2 Å between their mean heights. The plane there that the fewest bonds between the leads' atoms cross has 56% as many as in the lower crystal, counting a bond as fading from 2.68 to 3.0 Å.", "r²SCAN": 2.17, "PBEsol": 2.54, "RPBE": 1.65}, {"member": "S", "note": "It has 7.1 per nm². From the bottom up, the repeat's layers of atoms around the S are 8 Si + 4 Mo / 8 Si + 4 Mo / 5 S (over 0.8 Å) / 8 Si + 4 Mo / 8 Si + 4 Mo, with 2.2, 2.2, 2.0 and 2.2 Å between their mean heights. One plane there is crossed by no bond of under 3.0 Å between the leads' atoms. A small or negative work, as in RPBE, is unsure, since these methods have no long-range dispersion and only r²SCAN relaxed the gap.", "r²SCAN": 0.41, "PBEsol": 0.69, "RPBE": 0.09}], "agreement": {"margin": 0.05, "all methods": {"on_each_member's_sign": {"agree": 8, "disagree": 0}, "on_each_pair's_order": {"agree": 26, "disagree": 1, "too_close_to_tell": 1}}, "PBEsol against r²SCAN": {"on_each_member's_sign": {"agree": 8, "disagree": 0}, "on_each_pair's_order": {"agree": 26, "disagree": 1, "too_close_to_tell": 1}, "mean_difference": 0.3, "mean_absolute_difference_as_percent_of_the_mean_size": 13.4, "mean_absolute_difference_in_changes_between_members_as_percent_of_their_mean_size": 10.1}, "RPBE against r²SCAN": {"on_each_member's_sign": {"agree": 8, "disagree": 0}, "on_each_pair's_order": {"agree": 26, "disagree": 0, "too_close_to_tell": 2}, "mean_difference": -0.475, "mean_absolute_difference_as_percent_of_the_mean_size": 21.3, "mean_absolute_difference_in_changes_between_members_as_percent_of_their_mean_size": 8.4}}}]}